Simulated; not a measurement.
{"formula": "C6H7N5O4S", "space_group": "P-1", "property": "band gap under pressure", "method": {"name": "r²SCAN+rVV10, from cells of slightly less and more volume with the shape and atoms relaxed, at 0 K", "program": "dft", "known_error": "In our tests of r²SCAN on nine mostly stiff crystals without moments, the gap's dE/d ln V was on average 1.0 eV from the measured one and its dE/dP 7 meV per GPa, though a soft crystal's error per GPa can be many times that."}, "notes": ["Its molecules, chains or layers are only weakly bound to one another, so the modulus, and any slope per GPa, is rough.", "The remaining notes are on the crystal's structure and ground state.", "In a crystal of molecules, the gap in r²SCAN+rVV10 was typically 35 to 45% narrower than by G₀W₀ in our tests."], "caution": "Some of these results are doubtful; see the notes after them.", "values": {"gap_slope_with_pressure_meV_per_GPa": null, "gap_slope_with_log_volume_eV": null, "least_direct_gap_slope_with_log_volume_eV": null, "hydrostatic_bulk_modulus_GPa": 16.1}, "structure": {"cell": {"a": 6.393, "b": 7.524, "c": 10.047, "alpha": 77.11, "beta": 75.08, "gamma": 77.94}, "sites": [["C", "2i", 0.2113, 0.2478, 0.3222], ["C", "2i", 0.2122, 0.1471, 0.2234], ["C", "2i", 0.2291, 0.2347, 0.0839], ["C", "2i", 0.2377, 0.5175, 0.1513], ["C", "2i", 0.2401, 0.4236, 0.0478], ["C", "2i", 0.2394, 0.1268, 0.9787], ["H", "2i", 0.2007, 0.1885, 0.4313], ["H", "2i", 0.2004, 0.0017, 0.2558], ["H", "2i", 0.2263, 0.5045, 0.3572], ["H", "2i", 0.2466, 0.6635, 0.1324], ["H", "2i", 0.2525, 0.4963, 0.9407], ["H", "2i", 0.2679, 0.0382, 0.691], ["H", "2i", 0.3333, 0.4661, 0.6349], ["O", "2i", 0.203, 0.7029, 0.4274], ["O", "2i", 0.2527, 0.9142, 0.5633], ["O", "2i", 0.2863, 0.5917, 0.6601], ["O", "2i", 0.4337, 0.2953, 0.5404], ["N", "2i", 0.2256, 0.4278, 0.2836], ["N", "2i", 0.2463, 0.9416, 0.0075], ["N", "2i", 0.2463, 0.1945, 0.8435], ["N", "2i", 0.2563, 0.8916, 0.8891], ["N", "2i", 0.2559, 0.0443, 0.7944], ["S", "2i", 0.3295, 0.737, 0.5189]], "relaxed_in": "r²SCAN+rVV10", "starting_structure": "a measured one from the Crystallography Open Database"}, "ground_state": {"method": "r²SCAN+rVV10", "program": "dft", "energy_above_hull_meV_per_atom": 238, "band_gap_eV": 3.27, "magnetic_order": "none"}, "notes_on_the_results": {"notes": ["With 2% less and more volume (steps of 0.02 in ln V), and the shape and atoms relaxed, the pressure changes by +0.34 and −0.30 GPa, which is a bulk modulus of 16.1 GPa. Each 1% of volume changes a by 0.76%, b by 0.10% and c by 0.19%, and the angles too.", "The r²SCAN+rVV10 gap changes by +9 meV when squeezed and by −18 meV when stretched. Those make no single slope. The squeezed side alone gives a dE/d ln V of −0.43 eV and the stretched side −0.88, and neither counts as a result.", "The least direct gap changes by +7 meV when squeezed and by −17 meV when stretched. Those make no single slope. The squeezed side alone gives a dE/d ln V of −0.35 eV and the stretched side −0.87, and neither counts as a result.", "The remaining notes are on the crystal's structure and ground state.", "Its volume ends 6% smaller than in the measured structure from which it began. The calculation leaves out thermal and zero-point expansion."]}, "run_times": {"this_property": ["r²SCAN+rVV10 relaxation in a fixed cell, 11 runs (46 atoms, 90 k-points): from 24 s (1 step) to 1.8 min (9 steps) on 16 vCPUs (Intel Xeon), summing to 13 min.", "r²SCAN+rVV10 single point with band energies, 3 runs (46 atoms, 24 k-points, bands at 42 k-points): 12 to 20 s each on 16 vCPUs (Intel Xeon), summing to 47 s.", "Together these used 3.7 vCPU-hours."]}}